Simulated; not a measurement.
{"formula": "YbNi2Si2", "space_group": "I4/mmm", "property": "magnetic ground state among collinear orders", "method": {"name": "r²SCAN", "program": "dft", "known_error": "On compounds of Ce, Yb and the actinides in our tests, it told rightly whether a magnet has a net moment or is an antiferromagnet in 29 of 41, and gave moments to 30 of 43 that have no magnetic order."}, "notes": ["The moments are spins alone, and a site's is that within a sphere whose radius is about 0.4 of its atom's shortest bond.", "The values with spin–orbit coupling rest on a further run, with no atom moved and the spins started along c. All the others leave it out.", "r²SCAN binds trivalent Yb too weakly, by about 0.6 eV for each Yb atom beyond its usual error, and divalent YbCl₂ by 0.4, in our tests against measurement. It also puts Yb's filled 4f levels too high, which narrows the gap of a compound of divalent Yb or closes it."], "caution": "Some of these results are doubtful; see the notes after them.", "values": {"magnetic_order": "antiferromagnetic", "kind_of_order_is_decided_in_this_method": false, "net_moment_μB_per_formula_unit": 0.0, "site_moments_μB": {"Yb": [0.32, -0.32]}, "with_spin_orbit": {"sizes_of_spin_moments_μB": {"Yb": 0.16}}, "without_it_on_the_same_k_points": {"sizes_of_spin_moments_μB": {"Yb": 0.32}}, "list_of_orders": [{"order": "the ground state's order (spins opposed in none of the Yb–Yb pairs at 3.92 Å, all at 5.51 Å and none at 5.55 Å)", "energy_meV_per_magnetic_atom": -0.4}, {"order": "parallel spins", "energy_meV_per_magnetic_atom": 0}, {"order": "spins opposed in half of the Yb–Yb pairs at 3.92 Å, half at 5.51 Å and all at 5.55 Å", "energy_meV_per_magnetic_atom": 0.1}, {"order": "spins opposed in all of the Yb–Yb pairs at 3.92 Å, half at 5.51 Å and none at 5.55 Å", "energy_meV_per_magnetic_atom": 0.6}]}, "structure": {"cell": {"a": 3.922, "c": 9.527}, "sites": [["Yb", "2a", 0, 0, 0], ["Ni", "4d", 0, 0.5, 0.25], ["Si", "4e", 0, 0, 0.3721]], "relaxed_in": "r²SCAN", "starting_structure": "a calculated one from the Materials Project"}, "ground_state": {"method": "r²SCAN", "program": "dft", "energy_above_hull_meV_per_atom": 0}, "notes_on_the_results": {"notes": ["By their coarse meshes of k-points, the list's energies can be several meV off.", "The magnetic order is undecided, since the lowest states are too close to rank with confidence. One of them has a net moment of 0.3 μB per formula unit, and the values are for another. Spins are parallel out to 3.92 Å, and opposed in all of the Yb–Yb pairs at 5.51 Å and in none at 5.55 Å. The spins form alternating (001) layers, 4.8 Å apart. DFT often gives a metal weak moments that the real one lacks, so this one's may not be real.", "This is the lowest state found from five collinear starts. The list's distances and energies, per Yb, are from rougher runs with fewer k-points, on the structure relaxed from parallel spins. With the full k-points, and relaxed only where that promised a gain, this state lies 1.4 meV per Yb below parallel spins. Relaxing this order promised next to no gain, so its structure is the one to which the parallel start relaxed. The list leaves out the state without moments, which lies at +3.9.", "Spin–orbit coupling takes the ground state's density of states at the Fermi level from 1.10 to 1.44 per eV per atom. So large a change may come from a sharp peak, and is then unreliable."]}}